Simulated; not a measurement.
{"formula": "Fe3RhAs4", "space_group": "Pm", "property": "orbital make-up of the electronic states", "method": {"name": "r²SCAN, with Löwdin's projections of the states", "program": "our DFT code", "known_error": "In our tests on 61 crystals, our DFT code and VASP agreed within 0.05 eV on a centre and 1 point on a share nine times in ten, but another choice of orbitals often changes a share by 10 to 60% of itself, and typically moves a centre by 0.1 eV, or by 0.3 for an early metal's d and 0.7 for a metal's p."}, "notes": ["Our DFT code projects the states on free atoms' orbitals, made orthogonal by Löwdin's method, and our own script averages over energy, so counts and shares are approximate.", "A shell's centre is the mean energy of the middle 80% of its filled states, over all its element's atoms, and its marks are the means around their 10% and 90% points. Its count includes its share of the bonds, so a formally empty shell has one too.", "Energies are from the Fermi level, and states are counted down to −12 eV, or −17 for As 4s and As 4p. A shell may have gaps between its marks, so its centre is a mean and needn't be a level. Weight in a distant band can pull a mark far out, and the centre too.", "Densities of states are of both spins, and are converged to about 5%, except beside narrow peaks and in dips. Those at the Fermi level are averaged over about 0.1 eV, so beside a steep edge they take in its tail.", "The rest of the states lies in shells that aren't named, such as most elements' outer s, or in no orbital, as between the atoms. Most metals' empty p shells aren't projected on, so their neighbours' counts and shares take in part of that weight.", "The remaining notes are on the crystal's structure and ground state.", "r²SCAN puts the magnetic metals Cr, Fe and Co too low in energy beside many of their compounds, so one that has been made can seem unstable, most of all where that element is among its competing phases.", "r²SCAN can give a metal moments that are too large, or that the real one lacks, and can choose the wrong order."], "structure": {"cell": {"a": 5.555, "b": 3.455, "c": 6.123, "beta": 89.66}, "sites": [["Fe", "1a", 0, 0, 0], ["Fe", "1a", 0.499, 0, 0.9091], ["Fe", "1b", -0.0108, 0.5, 0.4052], ["Rh", "1b", 0.4928, 0.5, 0.4974], ["As", "1a", 0.1932, 0, 0.6287], ["As", "1a", 0.7079, 0, 0.2797], ["As", "1b", 0.2846, 0.5, 0.1239], ["As", "1b", 0.792, 0.5, 0.7866]], "relaxed_in": "r²SCAN", "starting_structure": "a calculated one, made by putting other elements into a structure from the Materials Project or the Crystallography Open Database and relaxing it with the learned potential PET-OMat"}, "values": {"filled_shells": {"Fe 3d": {"electrons_per_atom": 6.8, "centre_eV": -2.67, "lower_mark_eV": -4.8, "upper_mark_eV": -0.6}, "Rh 4d": {"electrons_per_atom": 8.3, "centre_eV": -3.26, "lower_mark_eV": -5.8, "upper_mark_eV": -1.1}, "As 4s": {"electrons_per_atom": 1.7, "centre_eV": -11.98, "lower_mark_eV": -13.6, "upper_mark_eV": -7.3}, "As 4p": {"electrons_per_atom": 3.6, "centre_eV": -4.46, "lower_mark_eV": -7.0, "upper_mark_eV": -1.5}}, "states_at_the_fermi_level_per_eV_per_atom": 0.37, "mean_states_per_eV_per_atom_in_ranges_from_the_fermi_level": {"−1.5 to 0 eV": 0.69, "−0.3 to 0 eV": 0.45, "0 to 0.3 eV": 0.39, "0 to 1.5 eV": 0.66}, "shares_at_the_fermi_level_percent": {"Fe 3d": 63, "As 4p": 19, "Rh 4d": 10, "As 4s": 3, "the rest": 4}, "states_at_the_fermi_level_per_eV_per_atom_of_its_element": {"Fe 3d": 0.62, "Rh 4d": 0.31, "As 4s": 0.024, "As 4p": 0.14}}, "ground_state": {"method": "r²SCAN", "program": "our DFT code", "energy_above_hull_meV_per_atom": 87, "magnetic_order": "antiferromagnetic"}, "notes_on_the_results": {"notes": ["Within 1.5 eV of the Fermi level the density of states, per eV and atom and averaged over about 0.1 eV, is highest (0.90) at +1.10 eV. Within 1.5 eV of the Fermi level it is lowest (0.35) at +0.10 eV."]}, "run_times": {"this_property": ["Our DFT code, r²SCAN single point with density of states (16 atoms, 210 k-points, 1,368-point k-mesh for the density of states, spin-polarised): 3.0 min on 16 vCPUs (AMD EPYC)."]}}